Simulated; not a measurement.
{"formula": "CaTa2O6", "space_group": "Pnma", "property": "electric field gradients and quadrupole couplings", "method": {"name": "r²SCAN", "program": "dft", "known_error": "In our tests on 74 crystals, 83 quadrupole couplings of various elements lay typically 10% from the measured ones, and within 25% four times in five, though small ones can be far off."}, "notes": ["The gradients are for atoms at rest. Vzz is the tensor's principal value of largest size. A coupling is the size of eQVzz/h, for the isotope's tabulated quadrupole moment Q (Stone, IAEA, INDC(NDS)-0833, 2021). A site's number counts its element's sites in the structure's order.", "Spin–orbit coupling is left out, which can move the gradients at and beside Ta. In our tests it moved some heavy elements' by next to nothing, and Bi's in Bi₂Se₃ by over half.", "The remaining notes are on the crystal's structure and ground state.", "In a wide-gap oxide of Ti, V, Nb, Ta, Mo or W, the gap in r²SCAN is typically 0 to 15% below the measured edge of absorption, by our tests."], "caution": "Some of these results are doubtful; see the notes after them.", "values": {"sites": {"Ca": {"Vzz_1e21_V_per_m2": 1.87, "asymmetry": 0.2, "isotope": "43Ca", "quadrupole_coupling_size_MHz": 1.85, "highest_NQR_line_MHz": 0.394}, "Ta": {"Vzz_1e21_V_per_m2": 9.96, "asymmetry": 0.93, "isotope": "181Ta", "quadrupole_coupling_size_MHz": 764, "highest_NQR_line_MHz": 149}, "O1": {"Vzz_1e21_V_per_m2": -2.06, "asymmetry": 0.47, "Vzz_axis": "at 88° to its shortest bond (to Ta)", "isotope": "17O", "quadrupole_coupling_size_MHz": 1.27, "highest_NQR_line_MHz": 0.367}, "O2": {"Vzz_1e21_V_per_m2": 1.84, "asymmetry": 0.54, "Vzz_axis": "along b", "isotope": "17O", "quadrupole_coupling_size_MHz": 1.14, "highest_NQR_line_MHz": 0.324}, "O3": {"Vzz_1e21_V_per_m2": -1.37, "asymmetry": 0.67, "Vzz_axis": "at 78° to its shortest bond (to Ta)", "isotope": "17O", "quadrupole_coupling_size_MHz": 0.849, "highest_NQR_line_MHz": 0.237}, "O4": {"Vzz_1e21_V_per_m2": -2.14, "asymmetry": 0.73, "Vzz_axis": "at 79° to its shortest bond (to Ta)", "isotope": "17O", "quadrupole_coupling_size_MHz": 1.32, "highest_NQR_line_MHz": 0.366}}}, "structure": {"cell": {"a": 11.093, "b": 7.505, "c": 5.363}, "sites": [["Ca", "4c", 0.0419, 0.25, 0.0416], ["Ta", "8d", 0.1411, 0.5056, 0.538], ["O", "4c", 0.1449, 0.25, 0.4479], ["O", "4c", 0.378, 0.25, 0.1631], ["O", "8d", 0.0241, 0.5406, 0.2712], ["O", "8d", 0.2122, 0.061, 0.8704]], "relaxed_in": "r²SCAN", "starting_structure": "a measured one from the Crystallography Open Database"}, "ground_state": {"method": "r²SCAN", "program": "dft", "energy_above_hull_meV_per_atom": 0, "magnetic_order": "none"}, "notes_on_the_results": {"notes": ["By Löwdin's projections, O1's p orbital along the axis of Vzz holds 1.69 electrons, and the two across it 1.64 each on average; O2's p orbital along the axis of Vzz holds 1.62 electrons, and the two across it 1.68 each on average; O4's p orbital along the axis of Vzz holds 1.68 electrons, and the two across it 1.64 each on average. These counts move charge from anions to cations, so they compare only between sites with like neighbours, and to about 0.03 electron. So small an imbalance says little about the gradient.", "Where the asymmetry is near 1, Vzz's sign and axis say little."]}, "run_times": {"this_property": ["r²SCAN single point with electric field gradients (36 atoms, 96 k-points): 16 s on 16 vCPUs (Intel Xeon).", "r²SCAN single point (36 atoms, 96 k-points): 23 s on 16 vCPUs (AMD EPYC).", "Together these used 10 vCPU-minutes."]}}